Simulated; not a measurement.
{"formula": "C8H8N6O3", "space_group": "P-1", "property": "refractive index and optical absorption", "method": {"name": "r²SCAN+rVV10 by independent particles, moved to HSE06's gap, without excitons, local fields, phonons or spin–orbit coupling", "program": "dft", "known_error": "In our tests on three crystals of molecules or rare-gas atoms the refractive index was 6 to 9% too high, partly because their relaxed cells are denser than the measured ones."}, "notes": ["Local fields, which are strong in a molecule or a molecular ion, would lower the index most along its bonds, and can halve the birefringence, though they hardly changed a carbonate's.", "The onsets rest on HSE06's gap, which is too narrow in such crystals, and leave out excitons, which lower a real edge and so take back much of that error, or reverse it. In our two tests, that gap lay 0.3 and 0.4 eV above the measured edge of absorption.", "Coordinates of k are in the reciprocal axes of the conventional cell.", "The remaining notes are on the crystal's structure and ground state.", "In a crystal of molecules, the gap in r²SCAN+rVV10 was typically 35 to 45% narrower than by G₀W₀ in our tests."], "values": {"refractive_index_at_long_wavelengths": 1.85, "electronic_permittivity": 3.41, "refractive_index_at_589_nm": 1.93, "refractive_index_at_589_nm_by_polarisation": {"at 26° from b": 1.51, "at 37° from a": 1.93, "nearly perpendicular to the ab plane": 2.27}, "birefringence_at_long_wavelengths": 0.623, "birefringence_at_589_nm": 0.756, "abbe_number": 13, "onset_of_direct_absorption_at_1_per_μm_eV": 3.58, "onset_above_band_gap_eV": 0.11, "onset_of_direct_absorption_at_10_per_μm_eV": 3.6, "direct_absorption_at_589_nm_per_μm": 0, "efficiency_of_an_ideal_solar_cell_0.5_μm_thick_by_direct_absorption_percent": 0.9}, "structure": {"cell": {"a": 5.518, "b": 6.792, "c": 12.614, "alpha": 94.34, "beta": 96.3, "gamma": 100.66}, "sites": [["C", "2i", 0.0061, 0.2958, 0.0942], ["C", "2i", 0.0498, 0.7693, 0.5215], ["C", "2i", 0.118, 0.7826, 0.7109], ["C", "2i", 0.1691, 0.3701, 0.1803], ["C", "2i", 0.2087, 0.8391, 0.6184], ["C", "2i", 0.2474, 0.8297, 0.9053], ["C", "2i", 0.2501, 0.3901, 0.3797], ["C", "2i", 0.4836, 0.967, 0.7511], ["H", "2i", -0.0168, 0.7464, 0.3603], ["H", "2i", 0.0606, 0.3253, 0.0162], ["H", "2i", 0.278, 0.8918, 0.4161], ["H", "2i", 0.2621, 0.9771, 0.95], ["H", "2i", 0.3501, 0.4627, 0.178], ["H", "2i", 0.3904, 0.7551, 0.9423], ["H", "2i", 0.3508, 0.9498, 0.2002], ["H", "2i", 0.4327, 0.4813, 0.3769], ["O", "2i", 0.0158, 0.1846, 0.8264], ["O", "2i", 0.2581, 0.3932, 0.7436], ["O", "2i", 0.378, 0.3369, 0.9064], ["N", "2i", 0.1087, 0.808, 0.426], ["N", "2i", 0.1077, 0.3303, 0.2837], ["N", "2i", 0.1793, 0.3449, 0.4719], ["N", "2i", 0.2172, 0.3046, 0.8262], ["N", "2i", 0.2891, 0.8604, 0.7947], ["N", "2i", 0.4425, 0.957, 0.6455]], "relaxed_in": "r²SCAN+rVV10", "starting_structure": "a measured one from the Crystallography Open Database"}, "ground_state": {"method": "r²SCAN+rVV10", "program": "dft", "energy_above_hull_meV_per_atom": 353, "magnetic_order": "none"}, "notes_on_the_results": {"notes": ["Every transition is moved up by 0.73 eV, which makes the least direct gap 3.58 eV, as in HSE06. The band gap in HSE06 is 3.47 eV, and without phonons nothing is absorbed between the two.", "The transition across r²SCAN+rVV10's least direct gap, at the zone-boundary point k = (0.5, −0.5, 0), is allowed: its Kane energy 2|p|²/m is 1.89 eV, as a mean over polarisations.", "Some polarisation reaches 1 per μm at 3.58 eV, and at 4.05 eV all of them do, a spread of 0.48 eV. The first polarisation lies nearly perpendicular to the ab plane and the last at 15° from a, 88° apart.", "Up to 11 eV, the mean ε₂, smoothed by 0.1 eV, has peaks of 4.2 at 3.8 eV, 5.5 at 6.3 eV and 1.8 at 7.4 eV."]}, "run_times": {"this_property": ["HSE06 single point with band energies (50 atoms, 24 k-points, bands at 4 k-points): 34 s on 32 vCPUs (Intel Xeon).", "r²SCAN+rVV10 single point with independent-particle optics (50 atoms, 40 k-points, 20-point k-mesh for the optics, 204 bands, k·p interpolation between the k-points): 58 s on 16 vCPUs (Intel Xeon).", "r²SCAN+rVV10 single point with independent-particle optics (50 atoms, 40 k-points, 1 k-point for the optics, 69 empty bands): 36 s on 16 vCPUs (Intel Xeon).", "Together these used 43 vCPU-minutes."]}}